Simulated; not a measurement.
{"formula": "PaZrMoO6", "space_group": "P-31c", "property": "refractive index and optical absorption", "method": {"name": "r²SCAN+U by independent particles, moved to HSE06's gap, without excitons, local fields, phonons or spin–orbit coupling", "program": "our DFT code", "known_error": "We have no test on magnets, and in our tests on 54 other crystals with direct gaps over 1.2 eV, it missed the refractive index measured below the gap by 3% on average."}, "notes": ["In a magnet one shift for all transitions is crude, and those within an ion's own shell, which colour many such crystals, are missing. With Pa, spin–orbit coupling could lower the edge by anything from almost nothing to about 1.2 eV, and no value from this spectrum is corrected for that. If p, d or f levels of Pa form a band edge, spin–orbit coupling mixes them, which can brighten a weak or forbidden transition, though not one that parity forbids, and can shrink the spread between polarisations. r²SCAN+U misplaces the f levels of Pa, so the transitions from or to them are unreliable.", "Spin–orbit coupling, which is left out, may change the gap and this spectrum.", "The onsets share the error of HSE06's gap. In our one test on a magnet of a 4d or 5d metal HSE06's gap was about 2 eV wider than the measured one, and in 44 magnetic insulators of 3d metals it missed by 0.7 eV on average.", "Coordinates of k are in the reciprocal axes of the conventional cell.", "The remaining notes are on the crystal's structure and ground state.", "Few compounds of Pa have been made, so a missing competing phase is likelier than usual.", "In r²SCAN+U, our DFT code puts Mo₂O₃, of which our lists have no measured sample, 0.2 eV per Mo below a mixture of Mo and MoO₂, with the metal at its fitted energy. VASP, whose U acts on other orbitals, puts it 0.1 eV above. So the energy of a reaction in which trivalent Mo changes its valence is unsure by a few tenths of an eV per Mo, which can bear on the energy above the hull.", "The gap in r²SCAN+U may be too narrow, but a U on Mo or W can also open a gap in a crystal that is really a metal.", "r²SCAN+U can choose the wrong magnetic order, or give one to a crystal that really has none."], "caution": "Some of these results are doubtful; see the notes after them.", "values": {"refractive_index_at_long_wavelengths": 2.23, "electronic_permittivity": 4.99, "refractive_index_at_589_nm": 2.32, "refractive_index_at_589_nm_by_polarisation": {"across c": 2.39, "along c": 2.17}, "birefringence_at_long_wavelengths": 0.196, "birefringence_at_589_nm": 0.214, "abbe_number": 18, "onset_of_direct_absorption_at_1_per_μm_eV": 3.17, "onset_above_band_gap_eV": 0.2, "onset_of_direct_absorption_at_10_per_μm_eV": 3.67, "direct_absorption_at_589_nm_per_μm": 0, "efficiency_of_an_ideal_solar_cell_0.5_μm_thick_by_direct_absorption_percent": 3.2}, "structure": {"cell": {"a": 5.62, "c": 8.694}, "sites": [["Pa", "2c", "1/3", "2/3", 0.25], ["Zr", "2d", "2/3", "1/3", 0.25], ["Mo", "2b", 0, 0, 0], ["O", "12i", 0.0107, 0.3401, 0.629]], "relaxed_in": "r²SCAN+U (U = 2.7 eV on Mo)", "starting_structure": "a calculated one from the Alexandria database"}, "ground_state": {"method": "r²SCAN+U", "program": "our DFT code", "energy_above_hull_meV_per_atom": 173, "magnetic_order": "antiferromagnetic"}, "notes_on_the_results": {"notes": ["Every transition is moved up by 0.40 eV, which makes the least direct gap 3.04 eV, as in HSE06. The band gap in HSE06 is 2.98 eV, and without phonons nothing is absorbed between the two.", "The transition across r²SCAN+U's least direct gap, at a point near k = (0.62, −0.25, 0.47), is weak: its Kane energy 2|p|²/m is 0.01 eV, as a mean over polarisations (0.02 across c and 0.01 along c). That is summed over the 2 transitions within about 0.03 eV of the lowest. No transition at that point up to 3.0 eV higher has a mean Kane energy of 1 eV.", "Some polarisation reaches 1 per μm at 3.09 eV, and at 3.27 eV all of them do, a spread of 0.18 eV. By axis, it is first reached at 3.27 eV across c and 3.09 eV along c.", "Up to 10 eV, the mean ε₂, smoothed by 0.1 eV, has peaks of 1.5 at 3.9 eV, 5.3 at 6.9 eV and 5.2 at 9.1 eV.", "Sunlight (AM1.5G) offers 2.0 mA/cm² above the band gap of 2.98 eV, of which a film 500 nm thick on a mirror, with no reflection at its front, absorbs 1.3 by direct transitions. With only the radiative loss of a perfect absorber with that gap, a film's efficiency would be 3.2%.", "HSE06 can hold up moments and open a false gap in a compound of a 4d or 5d metal that is really a metal, as many ruthenates and molybdates are."]}, "run_times": {"this_property": ["Our DFT code, HSE06 single point with band energies (18 atoms, 48 k-points, bands at 5 k-points, spin-polarised): 4.4 min on 16 vCPUs (Intel Xeon).", "Our DFT code, PBEsol+U single point (18 atoms, 12 k-points, spin-polarised): 10 s on 4 vCPUs (Intel Xeon).", "Our DFT code, HSE06 single point (18 atoms, 48 k-points, spin-polarised): 2.2 min on 16 vCPUs (Intel Xeon).", "Our DFT code, r²SCAN+U single point with independent-particle optics, 2 runs (18 atoms, 245 k-points, spin-polarised): 35 s (1 k-point for the optics, 73 empty bands) and 21 min (97 empty bands, k·p interpolation between the k-points) on 16 vCPUs (Intel Xeon).", "Together these used 7.5 vCPU-hours."]}}